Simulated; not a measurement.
{"series": "Responses to fields and strains: ZrO2 with n La on cation sites, n Al on cation sites and n anion vacancies, in a cell of 32 formula units, stress-free", "what_changes": "the number n", "about": "These values are gathered from the members' own records, and the series may have further members that aren't given here. A pair of members is compared in the methods that have both. The methods disagree on it if two put it in opposite orders, each by more than any stated margin, and it's otherwise too close to tell if one is within that margin. Signs are counted likewise. A percentage is null where the mean size is within the margin. Agreement between methods doesn't show that they're right.", "quantities": [{"quantity": "the polar phase's mean static permittivity", "methods_and_checks": ["DFT, for one domain at 0 K, from structures that the learned potential PET-MAD proposed. Each functional has its own relaxations. Against measurements, the static permittivity of stress-free cells in r²SCAN+rVV10 had errors of −31 to +145% (8 values) in HfO2 and its alloys and −11 to +27% (6 values) in ZrO2 and its alloys."], "members": [{"member": "n = 0 (Zr32O64)", "r²SCAN+rVV10": 25.0, "r²SCAN": 25.8, "PBEsol": 26.4, "LDA": 24.5, "HSE06": 24.8}, {"member": "n = 1 (Zr30LaAlO63)", "r²SCAN+rVV10": 25.2, "r²SCAN": 26.1, "PBEsol": 26.5, "LDA": 24.8, "HSE06": 25.2}, {"member": "n = 2 (Zr28La2Al2O62)", "note": "In every method the polar cell lies 28 to 32% of the way from the pure phase to the tetragonal phase, so its piezoelectric constants can be far from an undistorted one's. The polar phase's ions don't respond linearly to fields of ±1 MV/cm in r²SCAN+rVV10, so its linear values may hold only for much smaller ones.", "r²SCAN+rVV10": 32.9, "r²SCAN": 35.1, "PBEsol": 35.6, "HSE06": 34.4}], "agreement": {"margin": 0.3, "all methods": {"on_each_member's_sign": {"agree": 3, "disagree": 0}, "on_each_pair's_order": {"agree": 2, "disagree": 0, "too_close_to_tell": 1}}, "r²SCAN against r²SCAN+rVV10": {"on_each_member's_sign": {"agree": 3, "disagree": 0}, "on_each_pair's_order": {"agree": 2, "disagree": 0, "too_close_to_tell": 1}, "mean_difference": 1.3, "mean_absolute_difference_as_percent_of_the_mean_size": 4.7, "mean_absolute_difference_in_changes_between_members_as_percent_of_their_mean_size": 17.7}, "PBEsol against r²SCAN+rVV10": {"on_each_member's_sign": {"agree": 3, "disagree": 0}, "on_each_pair's_order": {"agree": 2, "disagree": 0, "too_close_to_tell": 1}, "mean_difference": 1.8, "mean_absolute_difference_as_percent_of_the_mean_size": 6.5, "mean_absolute_difference_in_changes_between_members_as_percent_of_their_mean_size": 17.7}, "HSE06 against r²SCAN+rVV10": {"on_each_member's_sign": {"agree": 3, "disagree": 0}, "on_each_pair's_order": {"agree": 2, "disagree": 0, "too_close_to_tell": 1}, "mean_difference": 0.433, "mean_absolute_difference_as_percent_of_the_mean_size": 2.0, "mean_absolute_difference_in_changes_between_members_as_percent_of_their_mean_size": 21.5}, "LDA against r²SCAN+rVV10": {"on_each_member's_sign": {"agree": 2, "disagree": 0}, "on_each_pair's_order": {"agree": 0, "disagree": 0, "too_close_to_tell": 1}, "mean_difference": -0.45, "mean_absolute_difference_as_percent_of_the_mean_size": 1.8, "mean_absolute_difference_in_changes_between_members_as_percent_of_their_mean_size": null}}}, {"quantity": "the polar phase's e33, in C/m²", "methods_and_checks": ["DFT, for one domain at 0 K, from structures that the learned potential PET-MAD proposed. Each functional has its own relaxations. Signs are for an axis along the polarisation, as counted from the fluorite structure. This quantity wasn't checked against measurements in HfO2 or ZrO2."], "members": [{"member": "n = 0 (Zr32O64)", "r²SCAN+rVV10": -1.66, "r²SCAN": -1.48, "PBEsol": -1.56, "LDA": -1.78, "HSE06": -1.41}, {"member": "n = 1 (Zr30LaAlO63)", "r²SCAN+rVV10": -1.81, "r²SCAN": -1.53, "PBEsol": -1.67, "LDA": -2.03, "HSE06": -1.43}, {"member": "n = 2 (Zr28La2Al2O62)", "note": "In every method the polar cell lies 28 to 32% of the way from the pure phase to the tetragonal phase, so its piezoelectric constants can be far from an undistorted one's. The polar phase's ions don't respond linearly to fields of ±1 MV/cm in r²SCAN+rVV10, so its linear values may hold only for much smaller ones.", "r²SCAN": -1.39, "PBEsol": -1.5, "HSE06": -1.15}]}, {"quantity": "the polar phase's d33 with its plane clamped, in pm/V", "methods_and_checks": ["DFT, for one domain at 0 K, from structures that the learned potential PET-MAD proposed. Each functional has its own relaxations. Signs are for an axis along the polarisation, as counted from the fluorite structure. This quantity wasn't checked against measurements in HfO2 or ZrO2."], "members": [{"member": "n = 0 (Zr32O64)", "r²SCAN+rVV10": -4.43, "r²SCAN": -3.9, "PBEsol": -4.29, "LDA": -4.76, "HSE06": -3.56}, {"member": "n = 1 (Zr30LaAlO63)", "r²SCAN+rVV10": -5.46, "r²SCAN": -4.49, "PBEsol": -5.14, "LDA": -6.26, "HSE06": -3.98}, {"member": "n = 2 (Zr28La2Al2O62)", "note": "In every method the polar cell lies 28 to 32% of the way from the pure phase to the tetragonal phase, so its piezoelectric constants can be far from an undistorted one's. The polar phase's ions don't respond linearly to fields of ±1 MV/cm in r²SCAN+rVV10, so its linear values may hold only for much smaller ones.", "r²SCAN": -3.52, "PBEsol": -4.15, "HSE06": -2.63}]}, {"quantity": "the tetragonal phase's mean static permittivity", "methods_and_checks": ["DFT, for one domain at 0 K, from structures that the learned potential PET-MAD proposed. Each functional has its own relaxations. Against measurements, the static permittivity of stress-free cells in r²SCAN+rVV10 had errors of −31 to +145% (8 values) in HfO2 and its alloys and −11 to +27% (6 values) in ZrO2 and its alloys."], "members": [{"member": "n = 0 (Zr32O64)", "r²SCAN+rVV10": 48.7, "r²SCAN": 56.8, "PBEsol": 51.5, "LDA": 40.2, "HSE06": 52.3}, {"member": "n = 1 (Zr30LaAlO63)", "note": "In r²SCAN and HSE06 the tetragonal cell has distorted with the cell's own period, and only 69 to 76% of the Hf and Zr that could have eight bonds keep them. That can halve its permittivity.", "r²SCAN+rVV10": 43.5, "r²SCAN": 43.5, "PBEsol": 46.8, "LDA": 34.7, "HSE06": 38.6}, {"member": "n = 2 (Zr28La2Al2O62)", "note": "In every method the tetragonal cell has distorted with the cell's own period, and only 33 to 43% of the Hf and Zr that could have eight bonds keep them. That can halve its permittivity.", "r²SCAN+rVV10": 27.7, "r²SCAN": 28.6, "PBEsol": 29.4, "LDA": 27.7, "HSE06": 27.6}], "agreement": {"margin": 0.4, "all methods": {"on_each_member's_sign": {"agree": 3, "disagree": 0}, "on_each_pair's_order": {"agree": 3, "disagree": 0}}, "r²SCAN against r²SCAN+rVV10": {"on_each_member's_sign": {"agree": 3, "disagree": 0}, "on_each_pair's_order": {"agree": 3, "disagree": 0}, "mean_difference": 3.0, "mean_absolute_difference_as_percent_of_the_mean_size": 7.5, "mean_absolute_difference_in_changes_between_members_as_percent_of_their_mean_size": 38.6}, "PBEsol against r²SCAN+rVV10": {"on_each_member's_sign": {"agree": 3, "disagree": 0}, "on_each_pair's_order": {"agree": 3, "disagree": 0}, "mean_difference": 2.6, "mean_absolute_difference_as_percent_of_the_mean_size": 6.5, "mean_absolute_difference_in_changes_between_members_as_percent_of_their_mean_size": 7.6}, "LDA against r²SCAN+rVV10": {"on_each_member's_sign": {"agree": 3, "disagree": 0}, "on_each_pair's_order": {"agree": 3, "disagree": 0}, "mean_difference": -5.77, "mean_absolute_difference_as_percent_of_the_mean_size": 14.4, "mean_absolute_difference_in_changes_between_members_as_percent_of_their_mean_size": 41.9}, "HSE06 against r²SCAN+rVV10": {"on_each_member's_sign": {"agree": 3, "disagree": 0}, "on_each_pair's_order": {"agree": 3, "disagree": 0}, "mean_difference": -0.467, "mean_absolute_difference_as_percent_of_the_mean_size": 7.2, "mean_absolute_difference_in_changes_between_members_as_percent_of_their_mean_size": 40.5}}}, {"quantity": "the monoclinic phase's mean static permittivity", "methods_and_checks": ["DFT, for one domain at 0 K, from structures that the learned potential PET-MAD proposed. Each functional has its own relaxations. Against measurements, the static permittivity of stress-free cells in r²SCAN+rVV10 had errors of −31 to +145% (8 values) in HfO2 and its alloys and −11 to +27% (6 values) in ZrO2 and its alloys."], "members": [{"member": "n = 0 (Zr32O64)", "r²SCAN+rVV10": 19.8, "r²SCAN": 20.1, "PBEsol": 20.6, "LDA": 19.5, "HSE06": 19.2}, {"member": "n = 1 (Zr30LaAlO63)", "r²SCAN+rVV10": 20.3, "r²SCAN": 20.8, "PBEsol": 21.2, "LDA": 19.9, "HSE06": 20.1}, {"member": "n = 2 (Zr28La2Al2O62)", "r²SCAN+rVV10": 20.3, "r²SCAN": 20.9, "PBEsol": 21.3, "LDA": 19.9, "HSE06": 19.8}], "agreement": {"margin": 0.2, "all methods": {"on_each_member's_sign": {"agree": 3, "disagree": 0}, "on_each_pair's_order": {"agree": 2, "disagree": 0, "too_close_to_tell": 1}}, "r²SCAN against r²SCAN+rVV10": {"on_each_member's_sign": {"agree": 3, "disagree": 0}, "on_each_pair's_order": {"agree": 2, "disagree": 0, "too_close_to_tell": 1}, "mean_difference": 0.467, "mean_absolute_difference_as_percent_of_the_mean_size": 2.3, "mean_absolute_difference_in_changes_between_members_as_percent_of_their_mean_size": 60.0}, "PBEsol against r²SCAN+rVV10": {"on_each_member's_sign": {"agree": 3, "disagree": 0}, "on_each_pair's_order": {"agree": 2, "disagree": 0, "too_close_to_tell": 1}, "mean_difference": 0.9, "mean_absolute_difference_as_percent_of_the_mean_size": 4.5, "mean_absolute_difference_in_changes_between_members_as_percent_of_their_mean_size": 40.0}, "LDA against r²SCAN+rVV10": {"on_each_member's_sign": {"agree": 3, "disagree": 0}, "on_each_pair's_order": {"agree": 2, "disagree": 0, "too_close_to_tell": 1}, "mean_difference": -0.367, "mean_absolute_difference_as_percent_of_the_mean_size": 1.8, "mean_absolute_difference_in_changes_between_members_as_percent_of_their_mean_size": 20.0}, "HSE06 against r²SCAN+rVV10": {"on_each_member's_sign": {"agree": 3, "disagree": 0}, "on_each_pair's_order": {"agree": 2, "disagree": 0, "too_close_to_tell": 1}, "mean_difference": -0.433, "mean_absolute_difference_as_percent_of_the_mean_size": 2.2, "mean_absolute_difference_in_changes_between_members_as_percent_of_their_mean_size": 80.0}}}]}